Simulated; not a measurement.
{"formula": "RbNaTiS3", "space_group": "Cmcm", "property": "effective masses", "method": {"name": "r²SCAN+rVV10 without spin–orbit coupling or phonons, as the bare bands' conductivity masses, averaged over each edge's carriers at 300 K", "program": "The DFT code and BoltzTraP2 26.3.1", "known_error": "In our tests against HSE06 with spin–orbit coupling, r²SCAN's mean masses were 8% off for the electrons of 12 semiconductors and 13% off for the holes of nine, which were mostly too light."}, "notes": ["A carrier's mass is the harmonic mean over directions.", "The distance to the next band is the least at one k-point, among the states within 0.1 eV of the edge.", "Coordinates of k are in the reciprocal axes of the conventional cell.", "The remaining notes are on the crystal's structure and ground state.", "The gap in r²SCAN+rVV10 is typically 20 to 30% too narrow, by our tests."], "caution": "The crystal's structure or ground state is in some doubt; see the notes after the results.", "structure": {"cell": {"a": 7.096, "b": 12.939, "c": 6.684}, "sites": [["Rb", "4c", 0, 0.2519, 0.25], ["Na", "4c", 0, 0.5708, 0.25], ["Ti", "4c", 0, 0.9469, 0.25], ["S", "4c", 0, 0.7772, 0.25], ["S", "8e", 0.2238, 0, 0]], "relaxed_in": "r²SCAN+rVV10", "starting_structure": "a calculated one from the Alexandria database"}, "values": {"electron_mass_mₑ": 0.89, "electron_masses_by_direction_mₑ": {"along c": 0.45, "along a": 0.96, "along b": 10}, "electron_density_of_states_mass_mₑ": 1.4, "effective_density_of_conduction_states_at_300_K_per_cm3": 4.2e+19, "conduction_bottom_at": "Γ", "distance_to_the_next_conduction_band_eV": 0.7, "hole_mass_mₑ": 1.2, "hole_masses_by_direction_mₑ": {"along c": 0.56, "along b": 1.7, "along a": 11}, "hole_density_of_states_mass_mₑ": 3.0, "effective_density_of_valence_states_at_300_K_per_cm3": 1.3e+20, "valence_top_at": "near k = (0.6, 0, 0)", "distance_to_the_next_valence_band_eV": 0.0}, "ground_state": {"method": "r²SCAN+rVV10", "program": "dft", "energy_above_hull_meV_per_atom": 18, "magnetic_order": "none"}, "notes_on_the_results": {"notes": ["The remaining notes are on the crystal's structure and ground state.", "Another structure of this formula, one built by analogy with a form of RbNaTiO₃, in space group C2/c, lies 15 meV per atom below the crystal."]}, "run_times": {"this_property": ["r²SCAN+rVV10 single point with band energies, 5 runs (12 atoms, 36 k-points): from 6 s (bands at 40 k-points) to 24 s (bands at 320 k-points) on 16 vCPUs (Intel Xeon), summing to 74 s.", "r²SCAN+rVV10 single point with band energies, 2 runs (12 atoms, 36 k-points): 9 s (bands at 6 k-points) and 9 s (bands at 1 k-point) on 4 vCPUs (Intel Xeon).", "BoltzTraP2, band interpolation and Boltzmann transport (12 atoms, 6 bands, 455 irreducible k-points): 17 s on 4 vCPUs (AMD EPYC).", "Together these used 22 vCPU-minutes."]}}